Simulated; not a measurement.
{"formula": "Rb2VBr4Cl2", "space_group": "I4/mmm", "property": "band gap", "method": {"name": "HSE06, without phonons or spin–orbit coupling", "program": "dft", "known_error": "In our tests on 44 magnetic insulators of 3d metals, HSE06 missed the measured gap, mostly an edge of absorption, by 0.7 eV on average, and was usually too wide."}, "notes": ["Whether the gap is direct is judged in the zone of the magnetic cell, which is twice as large as the crystal's primitive cell and folds its bands.", "HSE06 can hold up moments and open a false gap in a compound that is really a metal, as many with one d electron or a mixed valence are.", "The remaining notes are on the crystal's structure and ground state.", "r²SCAN+U+rVV10 can choose the wrong magnetic order, or give one to a crystal that really has none.", "A U can give moments to a compound with one d electron that really has none, as it does the metal SrVO₃, and VO₂, whose ions really pair."], "values": {"band_gap_eV": 1.75, "gap_type": "direct", "least_direct_gap_eV": 1.75, "sizes_of_the_largest_moments_within_atomic_spheres_μB": {"V": 0.96}}, "structure": {"cell": {"a": 7.432, "c": 9.572}, "sites": [["Rb", "4d", 0, 0.5, 0.25], ["V", "2a", 0, 0, 0], ["Br", "8h", 0.2396, 0.2396, 0], ["Cl", "4e", 0, 0, 0.2359]], "relaxed_in": "r²SCAN+U+rVV10 (U = 1 eV on V)", "starting_structure": "a calculated one, made by putting other elements into a structure from the Materials Project or the Crystallography Open Database and relaxing it with the learned potential PET-OMat"}, "ground_state": {"method": "r²SCAN+U+rVV10", "program": "dft", "energy_above_hull_meV_per_atom": 8, "band_gap_eV": 0.8, "magnetic_order": "antiferromagnetic"}, "notes_on_the_results": {"notes": ["The remaining notes are on the crystal's structure and ground state.", "The spins lie 7.1 Å or more apart and hardly couple, so they would be paramagnetic at all but the lowest temperatures."]}, "run_times": {"this_property": ["HSE06 single point with band energies (18 atoms, 16 k-points, bands at 6 k-points, spin-polarised): 61 s on 16 vCPUs (Intel Xeon)."]}}